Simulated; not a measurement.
{"formula": "Ti2VO6", "space_group": "Pnnm", "property": "phonon spectrum", "method": {"name": "harmonic phonons by finite displacements in r²SCAN+U", "program": "The DFT code for the forces and phonopy 4.13 for the interpolation, with our own scripts for the force constants and sums", "known_error": "In our tests of r²SCAN on magnetic insulators, mostly with a U, the highest optical frequency at Γ, without any longitudinal shift, was typically 1% from the measured one and at worst 35% (17 crystals), and the entropy, which lacks the spins' part, up to 22% too low (4)."}, "notes": ["The force constants are from frozen waves at 10 distinct wavevectors, on a superlattice that is at least 13 Å across.", "The LO–TO splitting is from Born charges and ε∞ found by perturbation theory with PBEsol+U, on the crystal as relaxed in PBEsol+U, with a U of 2.4 eV on V, so the longitudinal modes and the highest frequency are less sure than the rest.", "The sums over the modes are given whether or not the crystal survives to each temperature, and leave out anharmonicity, thermal expansion and the spins' part.", "An instability between the calculated wavevectors could be missed, as could a weak one to a uniform strain.", "The Debye temperature is that of a Debye spectrum with the same mean frequency, and can lie far from the usual one, which rests on the sound waves.", "The dispersion's lines are in the reciprocal axes of the conventional cell, and run from Γ up to the wave that doubles the primitive cell. A point with * is interpolated, which is least sure for the lowest branches, and can make a real mode imaginary. At ζ = 0 the longitudinal modes have their shift for that direction.", "Wavevectors q are in the reciprocal axes of the conventional cell.", "The remaining notes are on the crystal's structure and ground state.", "r²SCAN+U can choose the wrong magnetic order, or give one to a crystal that really has none.", "A U can give moments to a compound with one d electron that really has none, as it does the metal SrVO₃, and VO₂, whose ions really pair."], "structure": {"cell": {"a": 4.665, "b": 4.969, "c": 8.412}, "sites": [["Ti", "4e", 0, 0, 0.1932], ["V", "2c", 0, 0.5, 0], ["O", "4g", 0.1867, 0.18, 0], ["O", "8h", 0.2337, 0.6668, 0.1712]], "relaxed_in": "r²SCAN+U (U = 1.4 eV on Ti and 1 eV on V)", "starting_structure": "a calculated one from the Alexandria database"}, "values": {"has_imaginary_modes": false, "highest_frequency_cm-1": 823, "optical_frequencies_at_gamma_cm-1": [64, 106, 110, 149, 170, 173, 176, 180, 247, 264, 269, 279, 293, 294, 298, 302, 306, 309, 330, 334, 343, 352, 361, 370, 375, 379, 397, 411, 412, 424, 435, 436, 444, 460, 475, 485, 506, 526, 526, 558, 561, 574, 576, 582, 623, 636, 653, 704, 730, 751, 822], "frequencies_at_zone_boundary_cm-1": {"q = (0, 0, 1/2)": [64, 64, 93, 93, 99, 99, 164, 164, 203, 203, 218, 218, 233, 233, 266, 266, 286, 286, 314, 314, 320, 320, 353, 353, 365, 365, 400, 400, 402, 402, 423, 423, 431, 431, 463, 463, 464, 464, 536, 536, 548, 548, 554, 554, 567, 567, 638, 638, 640, 640, 717, 717, 819, 819], "q = (0, 1/2, 1/2)": [94, 94, 118, 118, 151, 151, 170, 170, 239, 239, 247, 247, 252, 252, 288, 288, 295, 295, 315, 315, 333, 333, 355, 355, 368, 368, 374, 374, 385, 385, 394, 394, 411, 411, 456, 456, 483, 483, 507, 507, 543, 543, 545, 545, 560, 560, 617, 617, 711, 711, 756, 756, 806, 806], "q = (0, 1/2, 0)": [94, 94, 119, 119, 154, 154, 166, 166, 222, 222, 256, 256, 263, 263, 277, 277, 302, 302, 323, 323, 334, 334, 348, 348, 370, 370, 374, 374, 390, 390, 406, 406, 418, 418, 418, 418, 486, 486, 517, 517, 531, 531, 550, 550, 558, 558, 621, 621, 726, 726, 740, 740, 811, 811], "q = (1/2, 0, 1/2)": [101, 101, 116, 116, 126, 126, 208, 208, 235, 235, 236, 236, 253, 253, 270, 270, 273, 273, 308, 308, 319, 319, 326, 326, 369, 369, 379, 379, 398, 398, 398, 398, 421, 421, 460, 460, 461, 461, 475, 475, 532, 532, 543, 543, 565, 565, 654, 654, 717, 717, 739, 739, 796, 796], "q = (1/2, 1/2, 0)": [115, 115, 115, 115, 155, 155, 173, 173, 203, 203, 214, 214, 285, 285, 286, 286, 306, 306, 310, 310, 311, 311, 328, 328, 368, 368, 379, 379, 396, 396, 404, 404, 435, 435, 456, 456, 466, 466, 469, 469, 506, 506, 563, 563, 570, 570, 600, 600, 723, 723, 754, 754, 782, 782], "q = (1/2, 1/2, 1/2)": [117, 117, 126, 126, 139, 139, 182, 182, 202, 202, 234, 234, 280, 280, 282, 282, 292, 292, 298, 298, 326, 326, 344, 344, 368, 368, 371, 371, 403, 403, 412, 412, 412, 412, 442, 442, 468, 468, 475, 475, 509, 509, 551, 551, 586, 586, 600, 600, 723, 723, 751, 751, 781, 781], "q = (1/2, 0, 0)": [123, 123, 127, 127, 149, 149, 185, 185, 212, 212, 227, 227, 241, 241, 286, 286, 287, 287, 311, 311, 320, 320, 333, 333, 337, 337, 387, 387, 405, 405, 417, 417, 428, 428, 432, 432, 468, 468, 489, 489, 528, 528, 554, 554, 558, 558, 650, 650, 718, 718, 727, 727, 810, 810]}, "dispersion_cm-1": {"(ζ, 0, 0)": {"ζ = 0": [0, 0, 0, 64, 110, 149, 156, 170, 173, 176, 207, 248, 264, 269, 279, 293, 295, 298, 301, 306, 309, 330, 334, 343, 352, 361, 375, 379, 397, 411, 412, 424, 425, 435, 436, 460, 475, 485, 496, 506, 526, 526, 558, 561, 576, 582, 619, 636, 653, 704, 730, 751, 807, 822], "ζ = 1/4*": [64, 75, 107, 124, 136, 150, 167, 177, 194, 200, 202, 240, 256, 256, 278, 284, 293, 298, 300, 308, 320, 329, 330, 343, 350, 370, 370, 378, 386, 399, 412, 428, 435, 439, 440, 454, 471, 487, 490, 491, 510, 536, 544, 554, 569, 575, 632, 650, 685, 705, 726, 746, 806, 816], "ζ = 1/2": [123, 123, 127, 127, 149, 149, 185, 185, 212, 212, 227, 227, 241, 241, 286, 286, 287, 287, 311, 311, 320, 320, 333, 333, 337, 337, 387, 387, 405, 405, 417, 417, 428, 428, 432, 432, 468, 468, 489, 489, 528, 528, 554, 554, 558, 558, 650, 650, 718, 718, 727, 727, 810, 810]}, "(0, ζ, 0)": {"ζ = 0": [0, 0, 0, 106, 110, 118, 149, 170, 173, 180, 247, 264, 269, 279, 283, 294, 298, 301, 304, 309, 330, 334, 343, 352, 361, 370, 375, 375, 397, 411, 412, 420, 435, 436, 444, 460, 475, 483, 485, 506, 526, 558, 561, 574, 576, 582, 623, 636, 648, 704, 730, 751, 782, 822], "ζ = 1/4*": [70, 76, 103, 131, 139, 145, 155, 174, 191, 202, 223, 251, 257, 270, 291, 294, 301, 307, 312, 314, 316, 319, 340, 355, 360, 362, 363, 386, 399, 402, 410, 421, 424, 426, 447, 450, 481, 484, 498, 516, 524, 544, 546, 560, 568, 572, 614, 642, 680, 725, 738, 747, 793, 821], "ζ = 1/2": [94, 94, 119, 119, 154, 154, 166, 166, 222, 222, 256, 256, 263, 263, 277, 277, 302, 302, 323, 323, 334, 334, 348, 348, 370, 370, 374, 374, 390, 390, 406, 406, 418, 418, 418, 418, 486, 486, 517, 517, 531, 531, 550, 550, 558, 558, 621, 621, 726, 726, 740, 740, 811, 811]}, "(0, 0, ζ)": {"ζ = 0": [0, 0, 0, 64, 106, 110, 149, 170, 173, 176, 180, 247, 269, 279, 293, 294, 298, 301, 306, 309, 330, 334, 343, 344, 352, 370, 375, 379, 397, 411, 412, 424, 435, 436, 444, 460, 475, 476, 506, 526, 526, 558, 561, 574, 576, 582, 615, 623, 636, 653, 704, 730, 805, 822], "ζ = 1/4*": [39, 48, 69, 85, 102, 104, 128, 181, 190, 191, 200, 235, 235, 271, 276, 285, 285, 296, 309, 320, 322, 331, 337, 355, 356, 367, 390, 390, 399, 405, 422, 426, 427, 434, 453, 460, 470, 472, 519, 530, 534, 553, 563, 565, 572, 574, 624, 629, 640, 650, 708, 727, 811, 822], "ζ = 1/2": [64, 64, 93, 93, 99, 99, 164, 164, 203, 203, 218, 218, 233, 233, 266, 266, 286, 286, 314, 314, 320, 320, 353, 353, 365, 365, 400, 400, 402, 402, 423, 423, 431, 431, 463, 463, 464, 464, 536, 536, 548, 548, 554, 554, 567, 567, 638, 638, 640, 640, 717, 717, 819, 819]}}, "density_of_states": {"bin_width_cm-1": 50, "percent_of_modes": [0, 2, 8, 5, 7, 10, 10, 11, 11, 8, 7, 6, 4, 1, 6, 2, 2]}, "mean_frequency_cm-1": 396, "mean_frequency_by_element_cm-1": {"Ti": 292, "V": 288, "O": 449}, "debye_temperature_of_the_mean_frequency_K": 760, "widest_gap_cm-1": 25, "branch_groups": [{"branches": 46, "range_cm-1": [0, 586], "kinetic_energy_percent": {"O": 63, "Ti": 25, "V": 12}}, {"branches": 6, "range_cm-1": [600, 756], "kinetic_energy_percent": {"O": 88}}, {"branches": 2, "range_cm-1": [781, 823], "kinetic_energy_percent": {"O": 81}}], "zero_point_energy_meV_per_atom": 73.6, "vibrational_free_energy_meV_per_atom": {"50 K": 74, "100 K": 73, "200 K": 66, "298 K": 53, "600 K": -21, "1000 K": -175}, "vibrational_entropy_J_per_K_mol_atoms": {"50 K": 0.6, "100 K": 2.9, "200 K": 9.5, "298 K": 16.0, "600 K": 30.6, "1000 K": 42.7}, "isochoric_heat_capacity_J_per_K_mol_atoms": {"50 K": 1.6, "100 K": 5.8, "200 K": 13.8, "298 K": 18.3, "600 K": 22.9, "1000 K": 24.1}, "isochoric_specific_heat_at_298_K_J_per_g_K": 0.677, "mean_on_site_force_constant_N_per_m": {"Ti": 312, "V": 349, "O": 217}, "rms_displacement_along_one_axis_at_298_K_Å": {"Ti": 0.07, "V": 0.075, "O": 0.073}, "rms_displacement_along_one_axis_at_0_K_Å": {"Ti": 0.041, "V": 0.042, "O": 0.053}, "rms_displacement_by_axis_at_298_K_Å": {"Ti": {"a": 0.072, "b": 0.068, "c": 0.069}, "V": {"a": 0.089, "b": 0.063, "c": 0.072}, "O": {"a": 0.076, "b": 0.068, "c": 0.074}}}, "ground_state": {"method": "r²SCAN+U", "program": "dft", "energy_above_hull_meV_per_atom": 50, "magnetic_order": "antiferromagnetic"}, "notes_on_the_results": {"notes": ["The optical frequencies at Γ are without the shift of the longitudinal modes, which takes none above the highest.", "The zone's boundary is listed only where a wave doubles the cell. The softest mode there has 34% of its kinetic energy on V, 33% on Ti and 33% on O, and moves the atoms mostly along a. V moves furthest.", "The forces are those of its calculated antiferromagnetic order at 0 K.", "The remaining notes are on the crystal's structure and ground state.", "Another structure of this formula, one from Alexandria in space group P4_2/mnm, lies 29 meV per atom below the crystal."]}, "run_times": {"this_property": ["r²SCAN+U single point, 74 runs (spin-polarised): from 18 s (18 atoms, 128 k-points) to 2.4 min (36 atoms, 64 k-points) on 16 vCPUs, summing to 87 min.", "r²SCAN+U single point, 29 runs (72 atoms, 32 k-points, spin-polarised): 91 s to 4.5 min each on 16 vCPUs, summing to 66 min.", "PBEsol+U single point, 4 runs (18 atoms, spin-polarised): from 9 s (36 k-points, light settings) to 19 s (48 k-points) on 4 vCPUs (AMD EPYC), summing to 55 s.", "PBEsol+U single point (18 atoms, 192 k-points, spin-polarised): 14 s on 16 vCPUs (AMD EPYC).", "PBEsol+U search for the lowest filling of the orbitals, 2 runs (18 atoms, 18 k-points, spin-polarised, light settings): 8 to 44 s each on 4 vCPUs (AMD EPYC).", "PBEsol+U relaxation (18 atoms, 48 k-points, spin-polarised, 7 steps): 16 s on 16 vCPUs (AMD EPYC).", "PBEsol+U single point with band energies, 3 runs (18 atoms, 192 k-points, spin-polarised): from 12 s (bands at 10 k-points) to 24 s (bands at 36 k-points) on 16 vCPUs (AMD EPYC), summing to 59 s.", "PBEsol+U DFPT permittivity and Born charges with their ground state (18 atoms, 120 k-points, 480-point k-mesh for the field's response in a reduced basis, spin-polarised): 6.8 min on 16 vCPUs (AMD EPYC).", "phonopy, phonon spectrum and thermal properties from given force constants (18 atoms): 4 s on 4 vCPUs (AMD EPYC).", "phonopy, phonon density of states from given force constants (18 atoms): 3 s on 4 vCPUs (AMD EPYC).", "phonopy, phonon dispersion from given force constants (18 atoms): 2 s on 4 vCPUs (AMD EPYC).", "Together these used 43 vCPU-hours."]}}